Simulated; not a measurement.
{"material": "amorphous SiO₂/largely crystalline HfO₂ with an oxide layer of 75% Gd and 25% Ge", "family": "dipole layers between amorphous silica and largely crystalline hafnia", "design": {"dopant": "Ge", "codopant": "Gd", "share": 75}, "added_cations_1e14_per_cm2": {"Gd": 5.44, "Ge": 1.81}, "method": "Learned potentials made this structure. NEP89 quenched the two films, and PET-MAD relaxed them, and then, with every mass set to 25 u, melted the middle of the stack at 5000 K, held it at 3200 K for 4.5 ps, cooled it to 1400 K in 9 ps and then to 100 K, and relaxed it. r²SCAN in VASP at 420 eV (PAW, Γ point, dipole correction) then relaxed it for up to 12 steps, towards 0.12 eV/Å. Atoms tagged 0 stayed where the potentials put them, and those tagged 2 moved as one body. A threshold shift is the vacuum step of a blank, which is the same stack with a layer of HfO₂, less this stack's. The learned potential is poor for open 4f shells, so it melted Y in place of Gd, and only the DFT relaxation tells the two apart. There Gd is trivalent, with its 4f electrons held in the core, so their levels are left out of the gap. Our DFT code has no PAW file of Eu, Gd or Yb with 4f in the core, so VASP calculated these cells. The undoped ones are our DFT code's.", "check_against_measurements": "This method missed its check: for six elements, differences between mean shifts were 0.32 V off, where 0.25 was allowed and predicting no change gives 0.44. That supports a large change's direction, and not its size. The other quantities are unchecked. Measured with Gd alone, in other stacks: about −0.35 V from a cap of unknown dose, though +0.11 V without the gate's silicon overlayer (Caraveo-Frescas et al., Applied Physics Letters, 2012). No measured shift was compared for Ge.", "limits": "There is no silicon channel, gate metal or fixed charge, and the layer was put at the interface by hand. The potentials have no explicit long-range electrostatics. PET-MAD's energies favour large dipoles more than r²SCAN's do, so it probably exaggerates differences between layers. The slab's free faces can set its gap. The melt's height is fixed by an assumed volume for each oxide, which the added thickness mostly repeats.", "note": "This is one small glass. Its step scatters from glass to glass by 0.6 to 1.2 V, depending on the layer, so only the mean of many is a prediction. A state's shares are of its weight inside VASP's PAW spheres, and another division would give other shares.", "zero_of_the_shifts": "The blank only adds HfO₂ to HfO₂, which should shift nothing, yet its vacuum step lies 0.26 ± 0.05 V from that of the stack with no layer, for an unknown cause. So the zero of these shifts is unsure by about that much, and those from the blank were mostly more negative than the measured ones.", "threshold_shift_of_all_cells_V": {"mean": -0.382, "standard_error": 0.074, "cells": 127, "mean_from_the_stack_with_no_layer": -0.122}, "r2SCAN": {"vacuum_step_hafnia_less_silica_eV": -0.788, "slab_gap_eV": 4.141, "highest_filled_state_shares": {"Si": 0.0, "O": 0.92, "Hf": 0.03, "Gd": 0.04, "Ge": 0.01}, "lowest_empty_state_shares": {"Si": 0.0, "O": 0.13, "Hf": 0.87, "Gd": 0.0, "Ge": 0.0}, "threshold_shift_V": -0.74, "largest_force_left_eV_per_angstrom": 0.218, "dopants": {"Gd": {"effective_coordination_number": 5.65, "oxygen_bond_angstrom": 2.302, "share_of_its_oxygens_on_Si": 0.23, "share_of_its_oxygens_on_Hf": 0.73}, "Ge": {"effective_coordination_number": 3.93, "oxygen_bond_angstrom": 1.759, "share_of_its_oxygens_on_Si": 0.12, "share_of_its_oxygens_on_Hf": 0.62}}, "Si_O_Si_bridges": 43, "oxygens_on_one_Si": 10, "O_O_bonds": 0}, "structure_from_the_learned_potentials": {"cell_angstrom": [10.5, 10.5, 29.0], "elements": "Si O O O O O O O O O Si O Si O O Si Si Si O O O O Si O O O O O Si O O Si O O O Si Si O O O O O O O O Si O Si O O Si Si Si O Si Si Si Si O O Si O O Si O O O Si O O Si O O O Hf Hf Hf O O Hf Hf O O O O Hf O O O Hf O O Hf O O O Hf O O Hf Hf Hf O Hf O O O O Hf O Hf O O O Hf Hf O O O O Hf O Hf O Hf O O O O Hf O O O O O O O Hf O O O O Hf Hf Gd Gd O O Gd O O O O O Gd O O Gd Ge Ge O O O Gd O", "tags": "101111111000101100001001001001001111110001001000101111111000110011000111211211111111222211121212121221211221222221112122212122121222112111211222111111111111111111111", "positions_angstrom": [[6.876, 4.214, 12.613], [1.604, 3.578, 8.493], [8.851, 1.57, 9.729], [3.104, 3.791, 10.656], [7.217, 5.667, 11.926], [7.993, 9.594, 9.575], [6.992, 5.894, 16.536], [5.632, 4.374, 9.98], [5.453, 9.716, 10.763], [5.848, 6.997, 8.856], [1.526, 3.075, 6.96], [8.261, 9.441, 5.229], [8.467, 1.718, 11.322], [1.726, 1.472, 6.895], [9.637, 6.649, 12.024], [0.628, 5.911, 11.998], [8.939, 3.014, 5.875], [4.393, 4.19, 6.902], [9.164, 0.213, 7.352], [5.529, 4.785, 5.844], [4.898, 1.85, 10.678], [5.599, 0.946, 6.058], [9.341, 0.075, 5.734], [3.025, 8.217, 9.35], [7.541, 5.536, 7.413], [2.897, 3.779, 6.297], [3.882, 5.896, 16.254], [0.413, 10.182, 5.473], [8.28, 0.438, 8.673], [10.482, 9.319, 17.018], [4.138, 5.215, 8.135], [7.196, 8.347, 5.861], [0.599, 4.626, 10.932], [7.675, 8.314, 11.765], [1.443, 1.733, 13.513], [10.455, 1.135, 13.569], [2.963, 9.675, 8.754], [1.075, 5.352, 13.392], [1.435, 9.415, 7.713], [3.192, 10.084, 5.824], [8.231, 4.339, 5.172], [9.819, 1.435, 12.126], [5.116, 2.912, 7.598], [6.744, 0.899, 8.387], [8.309, 6.716, 9.684], [7.1, 5.345, 5.854], [7.702, 2.66, 6.899], [7.386, 6.855, 8.357], [3.908, 0.326, 12.64], [7.171, 6.848, 5.173], [1.806, 4.395, 9.846], [4.966, 5.746, 9.413], [4.675, 3.421, 10.931], [7.816, 3.115, 11.834], [4.283, 0.383, 11.106], [8.204, 6.762, 11.292], [7.053, 9.66, 10.901], [1.708, 10.411, 6.456], [7.702, 8.119, 7.391], [9.097, 1.572, 5.083], [10.388, 7.756, 16.499], [5.296, 3.806, 12.41], [4.488, 10.1, 8.053], [6.295, 1.896, 7.196], [3.004, 0.152, 10.05], [9.822, 2.089, 14.8], [5.653, 8.899, 5.879], [4.717, 10.113, 6.444], [10.487, 3.394, 6.386], [1.953, 5.905, 9.274], [2.645, 6.975, 10.249], [4.099, 6.355, 10.641], [4.652, 5.911, 23.916], [5.946, 4.15, 18.458], [4.136, 7.485, 19.909], [6.091, 9.414, 22.39], [9.918, 0.624, 16.251], [7.474, 3.28, 16.725], [6.226, 9.409, 16.547], [6.544, 9.454, 18.526], [9.67, 7.48, 19.77], [5.68, 5.987, 20.286], [5.793, 2.374, 20.283], [3.218, 5.747, 19.738], [2.211, 5.913, 23.865], [0.841, 2.414, 22.384], [9.903, 9.413, 23.916], [4.976, 0.664, 22.098], [7.88, 7.971, 18.912], [7.065, 2.272, 18.456], [5.516, 0.84, 18.312], [10.225, 7.664, 22.102], [2.177, 9.432, 17.151], [4.978, 7.662, 22.103], [2.852, 0.195, 18.674], [10.227, 4.164, 22.1], [9.621, 0.802, 19.94], [2.211, 2.414, 23.858], [5.399, 7.574, 18.259], [8.757, 4.162, 23.493], [6.094, 2.413, 22.395], [10.061, 4.181, 19.76], [9.903, 5.913, 23.916], [6.878, 6.06, 18.567], [9.214, 7.724, 15.407], [4.977, 4.162, 22.102], [2.252, 0.661, 21.903], [0.673, 4.141, 18.15], [0.842, 5.914, 22.39], [2.211, 9.417, 23.863], [3.505, 4.161, 23.491], [7.462, 2.416, 23.872], [7.505, 4.159, 21.909], [10.268, 6.964, 17.928], [4.383, 4.088, 19.791], [8.133, 8.594, 13.986], [7.504, 0.669, 21.909], [3.242, 2.455, 20.061], [7.504, 7.663, 21.908], [4.652, 9.412, 23.914], [3.505, 0.662, 23.488], [9.688, 4.838, 15.569], [6.091, 5.912, 22.392], [2.747, 8.0, 18.555], [3.506, 7.662, 23.492], [7.461, 9.417, 23.863], [5.271, 9.38, 20.21], [2.255, 4.165, 21.904], [10.385, 9.38, 20.194], [8.756, 7.663, 23.492], [9.905, 2.412, 23.913], [10.225, 0.663, 22.098], [8.551, 5.572, 19.519], [8.586, 2.734, 19.621], [4.652, 2.411, 23.917], [10.292, 1.223, 18.131], [0.529, 2.378, 20.313], [4.314, 0.817, 19.941], [7.462, 5.914, 23.865], [7.456, 10.38, 14.346], [0.463, 5.975, 20.323], [2.254, 7.663, 21.908], [0.842, 9.413, 22.388], [8.757, 0.663, 23.493], [1.87, 2.229, 18.244], [5.028, 7.666, 15.814], [7.908, 0.842, 16.839], [1.453, 7.51, 16.164], [3.238, 0.974, 14.601], [10.162, 10.171, 14.223], [1.648, 7.117, 11.506], [2.922, 3.113, 15.382], [7.063, 4.306, 14.223], [7.834, 0.261, 19.312], [4.74, 3.913, 16.196], [3.55, 9.419, 15.771], [3.437, 3.831, 17.973], [2.15, 5.89, 17.728], [8.018, 4.624, 15.737], [6.571, 0.458, 15.72], [7.462, 0.496, 11.7], [1.553, 0.797, 16.316], [6.515, 7.703, 14.264], [0.941, 3.727, 14.682], [5.3, 1.59, 15.479]]}, "structure_after_r2SCAN": {"cell_angstrom": [10.5, 10.5, 29.0], "elements": "Si O O O O O O O O O Si O Si O O Si Si Si O O O O Si O O O O O Si O O Si O O O Si Si O O O O O O O O Si O Si O O Si Si Si O Si Si Si Si O O Si O O Si O O O Si O O Si O O O Hf Hf Hf O O Hf Hf O O O O Hf O O O Hf O O Hf O O O Hf O O Hf Hf Hf O Hf O O O O Hf O Hf O O O Hf Hf O O O O Hf O Hf O Hf O O O O Hf O O O O O O O Hf O O O O Hf Hf Gd Gd O O Gd O O O O O Gd O O Gd Ge Ge O O O Gd O", "tags": "101111111000101100001001001001001111110001001000101111111000110011000111211211111111222211121212121221211221222221112122212122121222112111211222111111111111111111111", "positions_angstrom": [[6.89, 4.182, 12.575], [1.604, 3.578, 8.493], [8.854, 1.561, 9.732], [3.104, 3.775, 10.657], [7.208, 5.619, 11.846], [8.011, 9.589, 9.564], [7.078, 5.793, 16.565], [5.624, 4.362, 9.957], [5.467, 9.696, 10.688], [5.848, 6.997, 8.856], [1.526, 3.075, 6.96], [8.261, 9.441, 5.229], [8.488, 1.67, 11.335], [1.726, 1.472, 6.895], [9.612, 6.621, 12.062], [0.606, 5.851, 12.045], [8.939, 3.014, 5.875], [4.393, 4.19, 6.902], [9.164, 0.213, 7.352], [5.529, 4.785, 5.844], [4.912, 1.831, 10.657], [5.599, 0.946, 6.058], [9.341, 0.075, 5.734], [2.95, 8.246, 9.436], [7.541, 5.536, 7.413], [2.897, 3.779, 6.297], [3.992, 5.723, 16.179], [0.413, 10.182, 5.473], [8.28, 0.438, 8.673], [10.53, 9.125, 16.983], [4.138, 5.215, 8.135], [7.196, 8.347, 5.861], [0.586, 4.61, 10.93], [7.682, 8.28, 11.716], [1.51, 1.651, 13.458], [10.549, 0.972, 13.514], [2.953, 9.671, 8.754], [1.031, 5.258, 13.428], [1.435, 9.415, 7.713], [3.192, 10.084, 5.824], [8.231, 4.339, 5.172], [9.843, 1.34, 12.116], [5.116, 2.912, 7.598], [6.744, 0.899, 8.387], [8.335, 6.697, 9.662], [7.1, 5.345, 5.854], [7.702, 2.66, 6.899], [7.386, 6.855, 8.357], [3.928, 0.207, 12.574], [7.171, 6.848, 5.173], [1.803, 4.383, 9.855], [4.963, 5.746, 9.414], [4.68, 3.397, 10.908], [7.855, 3.075, 11.846], [4.3, 0.355, 11.051], [8.197, 6.735, 11.268], [7.061, 9.631, 10.888], [1.708, 10.411, 6.456], [7.702, 8.119, 7.391], [9.097, 1.572, 5.083], [10.504, 7.566, 16.465], [5.306, 3.78, 12.381], [4.488, 10.1, 8.053], [6.295, 1.896, 7.196], [2.998, 0.195, 10.009], [9.901, 1.862, 14.781], [5.653, 8.899, 5.879], [4.717, 10.113, 6.444], [10.487, 3.394, 6.386], [1.96, 5.898, 9.295], [2.633, 6.961, 10.296], [4.105, 6.36, 10.646], [4.708, 5.77, 23.866], [6.096, 4.038, 18.509], [4.231, 7.354, 19.903], [6.147, 9.273, 22.34], [9.992, 0.416, 16.226], [7.256, 3.11, 16.568], [6.367, 9.275, 16.541], [6.634, 9.312, 18.516], [9.778, 7.328, 19.72], [5.786, 5.874, 20.275], [5.878, 2.218, 20.249], [3.354, 5.61, 19.759], [2.266, 5.772, 23.815], [0.896, 2.272, 22.334], [9.959, 9.272, 23.866], [5.032, 0.523, 22.048], [7.987, 7.846, 18.886], [7.119, 2.129, 18.419], [5.588, 0.698, 18.273], [10.281, 7.522, 22.052], [2.271, 9.25, 17.137], [5.033, 7.521, 22.053], [2.952, 0.032, 18.632], [10.282, 4.023, 22.05], [9.72, 0.662, 19.87], [2.266, 2.272, 23.808], [5.493, 7.442, 18.248], [8.812, 4.021, 23.443], [6.15, 2.272, 22.345], [10.159, 4.036, 19.714], [9.959, 5.772, 23.866], [6.978, 5.951, 18.597], [9.393, 7.491, 15.317], [5.032, 4.021, 22.052], [2.308, 0.52, 21.853], [0.774, 3.993, 18.117], [0.897, 5.773, 22.34], [2.266, 9.276, 23.813], [3.56, 4.02, 23.441], [7.517, 2.275, 23.822], [7.56, 4.018, 21.859], [10.37, 6.778, 17.89], [4.493, 3.941, 19.792], [8.398, 8.451, 13.912], [7.56, 0.527, 21.859], [3.334, 2.311, 20.008], [7.559, 7.522, 21.858], [4.707, 9.271, 23.864], [3.56, 0.52, 23.438], [9.67, 4.567, 15.647], [6.146, 5.771, 22.342], [2.821, 7.868, 18.584], [3.561, 7.52, 23.442], [7.517, 9.275, 23.813], [5.356, 9.249, 20.187], [2.31, 4.024, 21.854], [10.473, 9.242, 20.145], [8.811, 7.521, 23.442], [9.96, 2.27, 23.863], [10.281, 0.521, 22.048], [8.66, 5.453, 19.516], [8.698, 2.61, 19.466], [4.708, 2.269, 23.867], [10.402, 1.04, 18.07], [0.59, 2.238, 20.275], [4.383, 0.672, 19.904], [7.517, 5.773, 23.815], [7.754, 10.22, 14.424], [0.565, 5.827, 20.279], [2.309, 7.522, 21.858], [0.897, 9.272, 22.338], [8.812, 0.521, 23.443], [2.013, 2.091, 18.092], [5.205, 7.477, 15.747], [8.009, 0.778, 16.838], [1.583, 7.362, 16.159], [3.295, 0.76, 14.584], [10.327, 9.964, 14.079], [1.637, 7.05, 11.559], [2.91, 2.856, 15.573], [7.072, 4.312, 14.173], [7.917, 0.134, 19.275], [4.847, 3.734, 16.213], [3.666, 9.232, 15.797], [3.579, 3.744, 17.995], [2.283, 5.736, 17.739], [7.983, 4.476, 15.727], [6.712, 0.312, 15.692], [7.455, 0.463, 11.706], [1.607, 0.54, 16.253], [6.779, 7.585, 14.222], [0.966, 3.574, 14.727], [5.388, 1.352, 15.334]]}, "run_times": ["melt and quench of 2 cells with the learned potential PET-MAD, 64 runs (165 atoms): 3,140 to 6,475 s each on 4 vCPUs (AMD EPYC, Intel Xeon).", "r²SCAN relaxation in VASP, 128 runs (165 atoms): 1,196 to 7,557 s each on 16 vCPUs (AMD EPYC, Intel Xeon).", "HSE06 single point in VASP, 4 runs (165 atoms): 1,632 to 2,377 s each on 16 vCPUs (AMD EPYC)."]}